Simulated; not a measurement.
{"formula": "Sr3WO5Cl2", "space_group": "Cmcm", "property": "refractive index and optical absorption", "method": {"name": "r²SCAN by independent particles, moved to HSE06's gap, without excitons, local fields, phonons or spin–orbit coupling", "program": "dft", "known_error": "In our tests on 54 crystals with direct gaps over 1.2 eV, it missed the refractive index measured below the gap by 3% on average, while Abbe numbers were about a quarter too high, and absorption near the edge was often only half the measured."}, "notes": ["If p, d or f levels of W form a band edge, spin–orbit coupling mixes them, which can brighten a weak or forbidden transition, though not one that parity forbids, and can shrink the spread between polarisations.", "The onsets share the error of HSE06's gap. In our tests on 35 oxides of early transition metals to which it gave over 4 eV, HSE06's gap was always wider than the measured one, mostly an edge of absorption, by 1.0 eV on average.", "The remaining notes are on the crystal's structure and ground state.", "In a wide-gap oxide of Ti, V, Nb, Ta, Mo or W, the gap in r²SCAN is typically 0 to 15% below the measured edge of absorption, by our tests."], "values": {"refractive_index_at_long_wavelengths": 1.83, "electronic_permittivity": 3.34, "refractive_index_at_589_nm": 1.86, "refractive_index_at_589_nm_by_polarisation": {"along a": 1.87, "along b": 1.83, "along c": 1.87}, "birefringence_at_long_wavelengths": 0.031, "birefringence_at_589_nm": 0.036, "abbe_number": 41, "onset_of_direct_absorption_at_1_per_μm_eV": 5.6, "onset_above_band_gap_eV": 0.47, "onset_of_direct_absorption_at_10_per_μm_eV": 5.7, "direct_absorption_at_589_nm_per_μm": 0, "efficiency_of_an_ideal_solar_cell_0.5_μm_thick_by_direct_absorption_percent": 0.0}, "structure": {"cell": {"a": 5.631, "b": 12.945, "c": 11.17}, "sites": [["Sr", "4c", 0, 0.0924, 0.25], ["Sr", "8f", 0, 0.3429, 0.0412], ["W", "4c", 0, 0.755, 0.25], ["O", "4c", 0, 0.8892, 0.25], ["O", "16h", 0.2299, 0.2829, 0.6336], ["Cl", "4a", 0, 0, 0], ["Cl", "4c", 0, 0.4979, 0.25]], "relaxed_in": "r²SCAN", "starting_structure": "a guess, made by putting other elements into another crystal's structure, and relaxing or resizing it with learned potentials"}, "ground_state": {"method": "r²SCAN", "program": "dft", "energy_above_hull_meV_per_atom": 0, "magnetic_order": "none"}, "notes_on_the_results": {"notes": ["Every transition is moved up by 1.11 eV, which makes the least direct gap 5.13 eV, as in HSE06. That is also its band gap.", "The transition across r²SCAN's least direct gap, at Γ, is forbidden or nearly so: its Kane energy 2|p|²/m is under 0.01 eV. The first transition at that point whose mean Kane energy is 1 eV or more lies 0.54 eV higher.", "Direct absorption that is under 1 per μm, but can still matter in a thick piece, begins at the least direct gap of 5.13 eV.", "Some polarisation reaches 1 per μm at 5.42 eV, and at 6.31 eV all of them do, a spread of 0.89 eV. By axis, it is first reached at 5.42 eV along a, 6.31 eV along b and 5.50 eV along c. In between, the strongest absorption falls back to 1.1 per μm, at 5.51 eV.", "Up to 12 eV, the mean ε₂, smoothed by 0.1 eV, has peaks of 1.6 at 6.0 eV, 3.7 at 7.2 eV, 5.1 at 10.2 eV and 4.6 at 11.4 eV."]}, "run_times": {"this_property": ["HSE06 single point with band energies (22 atoms, 24 k-points, bands at 4 k-points): 27 s on 16 vCPUs (Intel Xeon).", "r²SCAN single point with independent-particle optics (22 atoms, 48 k-points, 24-point k-mesh for the optics, 208 bands, k·p interpolation between the k-points): 3.0 min on 4 vCPUs (Intel Xeon).", "r²SCAN single point with independent-particle optics (22 atoms, 48 k-points, 1 k-point for the optics, 83 empty bands): 62 s on 4 vCPUs (Intel Xeon).", "Together these used 23 vCPU-minutes."]}}